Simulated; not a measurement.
{"formula": "RbTl2BiF6", "space_group": "P2_1/c", "property": "electric field gradients and quadrupole couplings", "method": {"name": "r²SCAN", "program": "dft", "known_error": "In our tests on 74 crystals, 83 quadrupole couplings of various elements lay typically 10% from the measured ones, and within 25% four times in five, though small ones can be far off."}, "notes": ["The gradients are for atoms at rest. Vzz is the tensor's principal value of largest size. A coupling is the size of eQVzz/h, for the isotope's tabulated quadrupole moment Q (Stone, IAEA, INDC(NDS)-0833, 2021, and for Bi arXiv:2503.19488). A site's number counts its element's sites in the structure's order. The gradients are calculated with harder PAW data than usual, which can change the gradients at elements other than Bi by about a tenth.", "Spin–orbit coupling is left out, which can move the gradients at and beside Tl and Bi. In our tests it moved some heavy elements' by next to nothing, and Bi's in Bi₂Se₃ by over half.", "The remaining notes are on the crystal's structure and ground state.", "Without spin–orbit coupling, the gap in r²SCAN of a compound of Pb, Bi or Po can be far wider than the real one, as it is in PbTe and Bi₂Te₃.", "With spin–orbit coupling a gap in r²SCAN is usually too narrow, so it needn't be nearer the real one than the gap without."], "caution": "Some of these results are doubtful; see the notes after them.", "values": {"sites": {"Rb": {"Vzz_1e21_V_per_m2": -4.74, "asymmetry": 0.15, "isotope": "87Rb", "quadrupole_coupling_size_MHz": 15.3, "highest_NQR_line_MHz": 7.68}, "Tl": {"Vzz_1e21_V_per_m2": -2.44, "asymmetry": 0.46}, "Bi": {"Vzz_1e21_V_per_m2": -7.04, "asymmetry": 0.82, "Vzz_axis": "at 33° to its shortest bond (to F)", "isotope": "209Bi", "quadrupole_coupling_size_MHz": 71.9, "highest_NQR_line_MHz": 11.3}, "F1": {"Vzz_1e21_V_per_m2": 3.58, "asymmetry": 0.34}, "F2": {"Vzz_1e21_V_per_m2": 4.28, "asymmetry": 0.21}, "F3": {"Vzz_1e21_V_per_m2": 3.63, "asymmetry": 0.56}}}, "structure": {"cell": {"a": 6.417, "b": 7.07, "c": 11.27, "beta": 123.32}, "sites": [["Rb", "2a", 0, 0, 0], ["Tl", "4e", 0.2224, 0.0461, 0.736], ["Bi", "2d", 0.5, 0, 0.5], ["F", "4e", 0.1637, 0.152, 0.4734], ["F", "4e", 0.2507, 0.7408, 0.4152], ["F", "4e", 0.3955, 0.0759, 0.2774]], "relaxed_in": "r²SCAN", "starting_structure": "a calculated one from the Alexandria database"}, "ground_state": {"method": "r²SCAN", "program": "dft", "energy_above_hull_meV_per_atom": 45, "magnetic_order": "none"}, "notes_on_the_results": {"notes": ["By Löwdin's projections, Bi's p orbital along the axis of Vzz holds 0.44 electrons, and the two across it 0.42 each on average. These counts move charge from anions to cations, so they compare only between sites with like neighbours, and to about 0.03 electron. In our tests an imbalance of under 0.2 electron followed the gradient poorly.", "Where the asymmetry is near 1, Vzz's sign and axis say little."]}, "run_times": {"this_property": ["r²SCAN single point with electric field gradients (20 atoms, 96 k-points, 800 eV cutoff): 21 s on 16 vCPUs (AMD EPYC).", "r²SCAN single point (20 atoms, 96 k-points): 17 s on 16 vCPUs (Intel Xeon).", "Together these used 10 vCPU-minutes."]}}